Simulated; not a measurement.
{"formula": "HgZn2S3", "space_group": "Fdd2", "property": "self-trapping of a carrier as a small polaron", "of": {"carrier": "hole"}, "method": {"name": "r²SCAN supercell at one k-point, searched from several distortions in PBEsol, with the carrier's self-interaction avoided by taking its energy from an orbital of the distorted, neutral cell and its forces from a run with a twentieth of it, and corrected for the cell's size", "program": "VASP 6.6.1, with our DFT code for the permittivities, and pydefect 0.10.1 for the correction", "known_error": "In 34 cases in oxides and halides, of which only three were free holes, it agreed with measurement on whether a carrier traps itself."}, "notes": ["A starting distortion around a single atom was calculated for S, and for no other element.", "Only a few of the crystal's bonds and sites were distorted, so a trap elsewhere isn't ruled out.", "The values leave out spin–orbit coupling.", "The remaining notes are on the crystal's structure and ground state.", "The gap in r²SCAN is typically 20 to 30% too narrow, by our tests."], "structure": {"cell": {"a": 7.88, "b": 23.652, "c": 11.056}, "sites": [["Hg", "16b", 0.0033, 0.1707, 0], ["Zn", "8a", 0, 0, 0.4993], ["Zn", "8a", 0, 0, 0.9994], ["Zn", "16b", 0.0003, 0.165, 0.4996], ["S", "16b", 0.0012, 0.2584, 0.1338], ["S", "16b", 0.0161, 0.4207, 0.6224], ["S", "16b", 0.0174, 0.0824, 0.617]], "relaxed_in": "r²SCAN", "starting_structure": "a calculated one from the Alexandria database"}, "values": {"trapping_energy_eV": 0.0}, "ground_state": {"method": "r²SCAN", "program": "our DFT code", "energy_above_hull_meV_per_atom": 21, "magnetic_order": "none"}, "notes_on_the_results": {"notes": ["The supercell has 72 atoms, and its images lie 11.1 Å apart. In that cell, at one mean-value k-point, away from Γ, VASP relaxed five starting distortions with PBEsol, in which none bound the hole, and then the likeliest that hadn't stayed localised with r²SCAN. In r²SCAN, at that k-point, the undistorted cell's highest filled orbital is 72% on S, 14% on Zn and 14% on Hg, counting only what lies within spheres about the atoms.", "No self-trapped hole was found. Held on a pair of S that were 3.75 Å apart, it costs 0.6 eV more than a free one in PBEsol. From the likeliest other starting structure it spread too far to count as localised in both functionals, even when the forces that it exerts on the atoms were artificially increased. So the trapping energy is given as 0. A large polaron, wider than the cell, isn't ruled out."]}, "run_times": {"this_property": ["Our DFT code, r²SCAN single point (24 atoms, 25 k-points): 24 s on 4 vCPUs (AMD EPYC).", "Our DFT code, r²SCAN DFPT Γ-point phonons, permittivity and Born charges with their ground state (24 atoms, 48 k-points, further k-points of its own for the field's response): 6.1 min on 16 vCPUs (AMD EPYC).", "pydefect, finite-size charge corrections, 2 runs: 2 to 3 s each on 4 vCPUs (AMD EPYC)."]}}